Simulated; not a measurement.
{"formula": "YAgO3", "space_group": "Pbcm", "property": "band gap under pressure", "method": {"name": "r²SCAN, from cells of slightly less and more volume with the shape and atoms relaxed, at 0 K", "program": "dft", "known_error": "In our tests of r²SCAN on nine mostly stiff crystals without moments, the gap's dE/d ln V was on average 1.0 eV from the measured one and its dE/dP 7 meV per GPa, though a soft crystal's error per GPa can be many times that."}, "notes": ["The remaining notes are on the crystal's structure and ground state.", "In our tests on oxides and fluorides of Cu or Ag that is beyond divalent, the gap in r²SCAN was typically 45 to 65% narrower than HSE06's, which may itself be too wide."], "caution": "Some of these results are doubtful; see the notes after them.", "structure": {"cell": {"a": 3.755, "b": 12.71, "c": 5.528}, "sites": [["Y", "4d", 0.2403, 0.0769, 0.25], ["Ag", "4d", 0.434, 0.8282, 0.25], ["O", "4c", 0.2935, 0.25, 0], ["O", "8e", 0.2444, 0.576, 0.5007]], "relaxed_in": "r²SCAN", "starting_structure": "a guess, made by putting other elements into a known structure and scaling its cell"}, "values": {"gap_slope_with_pressure_meV_per_GPa": 9.8, "gap_slope_with_log_volume_eV": -1.2, "least_direct_gap_slope_with_log_volume_eV": -1.2, "hydrostatic_bulk_modulus_GPa": 122}, "ground_state": {"method": "r²SCAN", "program": "dft", "energy_above_hull_meV_per_atom": 29, "band_gap_eV": 1.8, "magnetic_order": "none"}, "notes_on_the_results": {"notes": ["With 2% less and more volume (steps of 0.02 in ln V), and the shape and atoms relaxed, the pressure changes by +2.56 and −2.33 GPa, which is a bulk modulus of 122 GPa. Each 1% of volume changes a by 0.36%, b by 0.47% and c by 0.17%.", "The r²SCAN gap changes by +23 meV when squeezed and by −25 meV when stretched, so dE/d ln V is −1.20 eV and dE/dP is 9.8 meV per GPa.", "The gap stays direct, so the least direct gap has nearly the same slope.", "Its elastic constants give a hydrostatic bulk modulus of 114 GPa instead, so the modulus and any slopes are rough."]}, "run_times": {"this_property": ["r²SCAN relaxation in a fixed cell, 6 runs (20 atoms, 140 k-points): from 8 s (1 step) to 16 s (4 steps) on 16 vCPUs (AMD EPYC), summing to 76 s.", "r²SCAN single point with band energies, 2 runs (20 atoms, 32 k-points): 16 s (bands at 38 k-points) and 17 s (bands at 34 k-points) on 4 vCPUs (AMD EPYC).", "r²SCAN single point with band energies (20 atoms, 32 k-points, bands at 38 k-points): 6 s on 16 vCPUs (AMD EPYC).", "Together these used 24 vCPU-minutes."]}}